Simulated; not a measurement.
{"formula": "MgRhSn2", "space_group": "Cmcm", "property": "optical response and colour of a metal", "method": {"name": "r²SCAN", "program": "dft", "known_error": "In our tests on 21 metals, its reflectance near 633 nm missed the measured one by 4 percentage points in the median, but by 19 to 28 in copper, TiN and AuAl₂, and in an earlier test by 38 in VN."}, "notes": ["The spectrum is that of independent particles, without local fields or spin–orbit coupling. The free electrons' damping isn't calculated, but taken as 0.1 eV. The transitions between bands are smeared by 0.1 eV, and their lifetimes, which would smooth peaks and dips, are left out.", "A reflectance is a flat surface's at normal incidence, and the colour is that of its mirror reflection in daylight. They and ε are means over polarisations. The film is free-standing and has that mean ε, and the sunlight is AM1.5G. The sphere is far smaller than the wavelength, and a value for a range is a mean over photon energy.", "The lowest plasmon is taken as the first energy at which ε₁ rises through zero with an ε₂ under 2, or under 5 if that zero is sharp. The strongest peak of energy loss can lie far higher. Over 8 eV ε₁ often grazes zero, so the plasmon can be many eV wide, and another zero could have counted. Its energy hasn't been tested against measurement."], "structure": {"cell": {"a": 4.045, "b": 9.867, "c": 8.151}, "sites": [["Mg", "4c", 0, 0.067, 0.25], ["Rh", "4c", 0, 0.7828, 0.25], ["Sn", "8f", 0, 0.3571, 0.0462]], "relaxed_in": "r²SCAN", "starting_structure": "a calculated one from the Alexandria database"}, "values": {"unscreened_plasma_energy_of_free_electrons_eV": 4.37, "least_unscreened_plasma_energy_over_polarisations_eV": 3.66, "polarisation_of_plasmon_and_onset": "along c", "lowest_plasmon_eV": 15.4, "interband_onset_eV": null, "reflectance_percent": {"450 nm": 50, "550 nm": 53, "633 nm": 55, "650 nm": 55}, "permittivity_at_633_nm": {"ε1": 1.4, "ε2": 23}, "interband_ε2": {"0.5 eV": 36, "0.75 eV": 24, "1 eV": 18, "1.25 eV": 23, "1.5 eV": 27, "2 eV": 23, "3 eV": 16, "5 eV": 10}, "colour_CIELAB": {"L*": 78, "a*": 0, "b*": 3, "C*": 3}, "sunlight_absorbed_by_an_opaque_piece_percent": 44, "daylight_through_a_10_nm_film_percent": 21, "width_of_hyperbolic_range_eV": 0.0, "absorption_of_a_small_sphere_in_water_um2_per_um3": {"400 to 700 nm": 14, "700 to 1350 nm": 5.0}, "mean_interband_ε2_from_800_to_2500_nm": 24}, "ground_state": {"method": "r²SCAN", "program": "dft", "energy_above_hull_meV_per_atom": 0, "magnetic_order": "none"}, "notes_on_the_results": {"notes": ["The free electrons' plasma energy is 4.37 eV (4.3 along a, 3.7 along b and 5.0 along c). The plasmon is given for light polarised along c, where the crystal conducts best. That polarisation's ε₁ first rises through zero at 1.26 eV, but with an ε₂ of 18 that is too damped to count as a plasmon. The lowest zero that is sharp, or has little loss, is the plasmon at 15.40 eV.", "Up to 8 eV, the mean ε₂ of the transitions between bands has a local peak of 27 at 1.5 eV. For light polarised along c, the ε₂ of the transitions between bands is already over 1 at 0.3 eV, the lowest energy that is looked at, so no onset is given. A clear window, in which it stays under 1 just above the plasmon, is looked for only where the plasmon lies under 5 eV.", "At 633 nm, depending on the polarisation, it reflects 54% along a, 59% along b and 52% along c, a contrast of 7 points.", "The absorption of a small sphere of it in water has no strong, clear peak between 0.5 and 5 eV, but rises to 53 μm² per μm³ by 5 eV. The sphere's plasmon needs ε₁ near −3.5 and a small ε₂.", "From 2.23 eV to 4.20 eV, ε₁ is negative for one polarisation and positive for another, and that is the widest of several such stretches. But to count as hyperbolic it has to be larger in size than ε₂ in both, and no such range is 0.05 eV wide. Within that stretch it comes nearest at 3.03 eV, where ε is −0.26 + 16i along a, −4.4 + 19i along b and 3.0 + 13i along c."]}, "run_times": {"this_property": ["r²SCAN single point with independent-particle optics (8 atoms, 432 k-points, 57 empty bands): 54 min on 4 vCPUs (AMD EPYC)."]}}